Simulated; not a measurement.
{"title": "Ge dissolved in TiC", "series": ["Ge in conducting carbides, between the sites", "Ge in conducting carbides, on a metal's site", "Ge in conducting carbides, on a non-metal's site", "Guests in TiC, between the sites", "Guests in TiC, on the C site", "Guests in TiC, on the Ti site"], "method": "Plane-wave PAW DFT in our DFT code, in a neutral periodic cell of the ideal crystal, of fixed size, at 0 K, with no zero-point energy or spin–orbit coupling. The learned potential PET-OMat-S 1.0 proposed starting structures, and gives none of the values. r²SCAN relaxed them with quicker settings: a 2×2×2 k-mesh, a smearing of 0.2 eV, coarser grids, larger cores for a host's late metals, and plane waves that fade out around 390 eV. r²SCAN's energies are single points at those structures, on a 6×6×6 mesh (interpolated from a coarser one) with that cutoff at 390 eV and a search for lower electronic and magnetic states, and are extrapolated from a smearing of 0.1 eV to none. PBEsol, RPBE and optB86b-vdW gave single points on the coarse mesh, with spin only where r²SCAN has moments and with those structures stretched to each one's own lattice, and take r²SCAN's correction for the mesh.", "definitions": "A solution energy is that of putting one guest atom in the crystal, and is positive where that costs energy. The guest comes from diamond-cubic Ge. A removed host atom goes to a reservoir at either of two limits. Each is where the host meets that pure element (hexagonal close-packed Ti; diamond) or, if that comes first, where the other element's vacancies cost nothing. Each method has its own limits, which are named as in r²SCAN. These are outer bounds, which ignore antisites, the host's other compounds and any that the guest would form. A relaxation volume is by how much the defect would swell a free crystal, from the cell's pressure. The strain energy is roughly what that swelling would take off the solution energy, and hasn't been taken off. A route's highest saddle includes the making of any vacancy, and so is its activation energy in equilibrium, along its easiest direction. Routes and sites that aren't listed aren't compared, and may be lower.", "known_errors": "These solution energies haven't been checked against measurements. Interstitials' barriers in compounds haven't been checked against measurements. In compounds, activation energies were on average 51% off the measured ones, and 9 of 10 were too high. That misses our mark for the values. In tests, a final mesh 1.6 times as dense moved 9 solution energies by 0.03 eV on average (0.9% of their size, and 0.06 eV at most). Cells of twice the size moved 15 solution energies by 0.05 eV on average (1.4% of their size, and 0.19 eV at most). VASP in our DFT code's place moved 9 solution energies by 0.01 eV on average (0.3% of their size, and 0.03 eV at most).", "host": {"name": "TiC", "structure": "rock salt", "space_group": "Fm-3m (225)", "r²SCAN lattice constants, Å": [4.328, 4.328, 4.328], "r²SCAN bulk modulus, GPa": 263, "supercell": "128 sites, at least 12.24 Å from their images", "formation energy, eV per atom": {"r²SCAN": -1.04, "PBEsol": -0.93, "RPBE": -0.88, "optB86b-vdW": -0.97}, "r²SCAN mean Bader charges, e": {"Ti": 1.79, "C": -1.79}, "r²SCAN chemical potentials, in eV from the pure elements'": {"Ti-rich (where C vacancies cost nothing)": {"Ti": -1.29, "C": -0.8}, "C-rich": {"Ti": -2.09, "C": 0.0}}}, "sites": {"on the Ti site": {"solution energy, eV": {"against pure Ti": {"r²SCAN": 6.28, "PBEsol": 5.99, "RPBE": 5.93, "optB86b-vdW": 6.11}, "Ti-rich (where C vacancies cost nothing)": {"r²SCAN": 4.99, "PBEsol": 4.81, "RPBE": 4.67, "optB86b-vdW": 5.04}, "C-rich": {"r²SCAN": 4.19, "PBEsol": 4.14, "RPBE": 4.17, "optB86b-vdW": 4.17}}, "agreement": "r²SCAN, PBEsol, RPBE and optB86b-vdW put its value against pure Ti from 5.93 to 6.28 eV, a spread of 6% of r²SCAN's value.", "in r²SCAN": {"guest's nearest atoms' distances, Å": {"C": [2.16, 2.16, 2.16, 2.16, 2.16, 2.17]}, "guest's Bader charge, e": 1.64, "guest's Bader volume, Å³": 8.8, "guest's moment, μB": 0.0, "relaxation volume, Å³": 0.4, "those distances in the perfect crystal, Å": {"C": [2.16, 2.16, 2.16, 2.16, 2.16, 2.16]}, "guest's distance from the site, Å": 0.0, "largest move of a host atom, Å": 0.01, "strain energy of the fixed cell, eV": 0.0, "atoms around the guest (x y z from it, Å)": "C -2.16 0.00 0.00; C 0.00 0.00 2.16; C 0.00 -2.16 0.00; C 0.00 0.00 -2.16; C 0.00 2.16 0.00; C 2.17 0.00 0.00; Ti -2.16 -2.17 0.00; Ti -2.16 0.00 -2.17; Ti -2.17 0.00 2.17; Ti 0.00 2.17 2.17; Ti 0.00 -2.17 -2.17; Ti 2.17 2.17 0.00; Ti -2.17 2.17 0.00; Ti 0.00 -2.17 2.17; Ti 2.17 0.00 2.17; Ti 0.00 2.17 -2.17; Ti 2.17 -2.17 0.00; Ti 2.17 0.00 -2.17"}}, "on the C site": {"solution energy, eV": {"against pure C": {"r²SCAN": 3.76, "PBEsol": 3.36, "RPBE": 3.52, "optB86b-vdW": 3.49}, "Ti-rich (where C vacancies cost nothing)": {"r²SCAN": 2.96, "PBEsol": 2.69, "RPBE": 3.02, "optB86b-vdW": 2.63}, "C-rich": {"r²SCAN": 3.76, "PBEsol": 3.36, "RPBE": 3.52, "optB86b-vdW": 3.49}}, "agreement": "r²SCAN, PBEsol, RPBE and optB86b-vdW put its value against pure C from 3.36 to 3.76 eV, a spread of 11% of r²SCAN's value.", "in r²SCAN": {"guest's nearest atoms' distances, Å": {"Ti": [2.35, 2.35, 2.35, 2.35, 2.35, 2.35]}, "guest's Bader charge, e": -0.89, "guest's Bader volume, Å³": 16.5, "guest's moment, μB": 0.0, "relaxation volume, Å³": 12.5, "those distances in the perfect crystal, Å": {"Ti": [2.16, 2.16, 2.16, 2.16, 2.16, 2.16]}, "guest's distance from the site, Å": 0.0, "largest move of a host atom, Å": 0.19, "strain energy of the fixed cell, eV": 0.1, "atoms around the guest (x y z from it, Å)": "Ti -2.35 0.00 0.00; Ti 2.35 0.00 0.00; Ti 0.00 0.00 -2.35; Ti 0.00 -2.35 0.00; Ti 0.00 2.35 0.00; Ti 0.00 0.00 2.35; C 0.00 -2.18 -2.18; C -2.18 0.00 -2.18; C -2.18 -2.18 0.00; C 2.18 0.00 2.18; C 2.18 2.18 0.00; C 0.00 2.18 2.18; C 0.00 2.18 -2.18; C 2.18 0.00 -2.18; C 2.18 -2.18 0.00; C -2.18 0.00 2.18; C 0.00 -2.18 2.18; C -2.18 2.18 0.00"}}, "added, as an interstitial": {"solution energy, eV": {"r²SCAN": 6.32, "PBEsol": 5.8, "RPBE": 5.9, "optB86b-vdW": 6.05}, "agreement": "r²SCAN, PBEsol, RPBE and optB86b-vdW put it from 5.80 to 6.32 eV, a spread of 8% of r²SCAN's value.", "in r²SCAN": {"form": "The guest is on a site of C, 0.06 Å from its centre. An atom of C (2.0 Å from the guest) lies off the sites, 1.49 Å from an atom of C.", "guest's nearest atoms' distances, Å": {"C": [1.99], "Ti": [2.35, 2.35, 2.39, 2.4, 2.4, 2.45]}, "guest's Bader charge, e": -0.51, "guest's Bader volume, Å³": 15.0, "guest's moment, μB": 0.0, "relaxation volume, Å³": 19.6, "atoms around the guest (x y z from it, Å)": "C 0.98 -1.43 -0.99; Ti 0.01 0.05 2.35; Ti -2.35 0.05 -0.01; Ti 0.03 2.39 -0.03; Ti 2.39 0.14 -0.05; Ti 0.06 0.13 -2.39; Ti -0.22 -2.43 0.22; C 2.04 -2.07 -0.14; C 0.15 -2.08 -2.04; C -2.17 0.05 2.16; C 2.19 0.05 2.14; C -2.14 0.05 -2.19; C -0.01 -2.14 2.22; C -2.22 -2.14 0.01; C -2.15 2.22 -0.02; C 0.02 2.22 2.15; C 0.03 2.24 -2.21; C 2.21 2.24 -0.03; C 2.29 0.13 -2.29", "strain energy of the fixed cell, eV": 0.24}}}, "compared": {"Ti-rich (where C vacancies cost nothing)": {"lowest of these sites": {"r²SCAN": "C site", "PBEsol": "C site", "RPBE": "C site", "optB86b-vdW": "C site"}, "each route's highest saddle over the guest on its lowest site, or in a pair with a vacancy where that lies lower, eV": {"as an interstitial": {"r²SCAN": 7.1, "PBEsol": 7.28, "RPBE": 6.7, "optB86b-vdW": 7.34}, "by C vacancies": {"r²SCAN": 2.65, "PBEsol": 2.59, "RPBE": 2.33, "optB86b-vdW": 2.66}}, "such a pair's depth under the lowest site, with its vacancy paid for and with no clusters, eV": {"on C sites": {"r²SCAN": 0.09, "PBEsol": 0.09, "RPBE": 0.09, "optB86b-vdW": 0.1}}, "lowest of these routes": {"r²SCAN": "by C vacancies", "PBEsol": "by C vacancies", "RPBE": "by C vacancies", "optB86b-vdW": "by C vacancies"}}, "C-rich": {"lowest of these sites": {"r²SCAN": "C site", "PBEsol": "C site", "RPBE": "C site", "optB86b-vdW": "C site"}, "each route's highest saddle over the guest on its lowest site, eV": {"as an interstitial": {"r²SCAN": 6.21, "PBEsol": 6.51, "RPBE": 6.11, "optB86b-vdW": 6.39}, "by C vacancies": {"r²SCAN": 3.36, "PBEsol": 3.16, "RPBE": 2.74, "optB86b-vdW": 3.43}}, "lowest of these routes": {"r²SCAN": "by C vacancies", "PBEsol": "by C vacancies", "RPBE": "by C vacancies", "optB86b-vdW": "by C vacancies"}}}, "run_times": ["r²SCAN relaxation of the perfect supercell, in our DFT code (128 atoms): 61 s on 16 vCPUs (AMD EPYC).", "r²SCAN single points at the full cutoff, on the fine mesh with a search for lower electronic states, and on the coarse mesh, in our DFT code, 6 runs (128 to 129 atoms): 355 to 1,106 s each on 32 vCPUs (AMD EPYC, Intel Xeon).", "single points in PBEsol, RPBE, optB86b-vdW, in our DFT code, 4 runs (128 to 129 atoms): 114 to 450 s each on 8 vCPUs (AMD EPYC, AMD EPYC 9755, Intel Xeon).", "relaxations of a reference crystal or molecule in each functional, in our DFT code, 8 runs (2 to 8 atoms): 4 to 17 s each on 8 vCPUs (AMD EPYC).", "a search for single sites' forms with the learned potential PET-OMat-S 1.0, which only proposes structures, 2 runs (128 atoms): 85 to 92 s each on 4 vCPUs (AMD EPYC).", "r²SCAN relaxations of one site, in our DFT code, 2 runs (128 atoms): 52 to 64 s each on 8 vCPUs (AMD EPYC).", "a search for forms and paths with the learned potential PET-OMat-S 1.0, which only proposes structures, 2 runs (129 atoms): 1,301 to 1,373 s each on 8 vCPUs (AMD EPYC).", "a stretch of the search for the lowest path, which is many r²SCAN relaxations and elastic bands, in our DFT code, 3 runs (129 atoms): 744 to 3,139 s each on 16 vCPUs (AMD EPYC, Intel Xeon).", "a search for forms and paths with the learned potential PET-MAD-S 1.6, which only proposes structures (129 atoms): 5,743 s on 8 vCPUs (AMD EPYC)."]}